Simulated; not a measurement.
{"formula": "Sr2TiIrO6", "space_group": "C2/m", "property": "magnetocrystalline anisotropy and orbital moments", "method": {"name": "r²SCAN with spin–orbit coupling, by second variation with a local stand-in for r²SCAN's exchange–correlation kernel in the spins' response", "program": "dft", "known_error": "On 20 ferromagnetic metals in our tests, given their measured structures and orders, it had the measured easy direction for 15 and the anisotropy constant within a factor of two for 10, but another order can reverse its sign."}, "notes": ["These values belong to the calculated collinear order, which may well not be the real one, and another order would have others.", "The finest k-mesh has 2,744 points, with 76 empty bands and a smearing of 0.1 eV.", "An element's sites are numbered as they come in the structure.", "The remaining notes are on the crystal's structure and ground state.", "Without a U, r²SCAN can turn an insulating oxide or halide with moments into a metal.", "r²SCAN can give a metal moments that are too large, or that the real one lacks, and can choose the wrong order."], "caution": "The crystal's structure or ground state is in some doubt; see the notes after the results.", "structure": {"cell": {"a": 9.602, "b": 5.538, "c": 5.563, "beta": 125.4}, "sites": [["Sr", "4i", 0.2498, 0, 0.7505], ["Ti", "2a", 0, 0, 0], ["Ir", "2d", 0, 0.5, 0.5], ["O", "4i", 0.2474, 0, 0.2802], ["O", "8j", 0.0167, 0.2477, 0.7695]], "relaxed_in": "r²SCAN", "starting_structure": "a calculated one, made by putting other elements into a structure from the Materials Project or the Crystallography Open Database and relaxing it with the learned potential PET-OMat"}, "values": {"anisotropy_constant_MJ_per_m3": null}, "ground_state": {"method": "r²SCAN", "program": "dft", "energy_above_hull_meV_per_atom": 0, "magnetic_order": "ferromagnetic"}, "notes_on_the_results": {"notes": ["None of the figures below is given as a value, since it is an oxide or a halide that comes out as a metal, which is often false and then spoils the anisotropy.", "Spin–orbit coupling is added to the collinear state by second variation. In r²SCAN the spin moments within atomic spheres are Ti −0.04, Ir 0.44, O2 0.07, O1 0.07 μB. The net spin moment gives μ₀M = 0.10 T.", "The easiest direction comes out as [1 0.07 0.80]. Spins along [0 1 0.38] cost 0.59 meV per magnetic atom more, and along [0.10 −0.34 1], the hardest, 2.31. The barrier between the first two is K = 0.78 MJ/m³, to within about 0.41 from the k-points and their smearing.", "Orbital moments within atomic spheres, in second variation, with the spins along [1 0.07 0.80] and then along [0 1 0.38], and positive where parallel to the atom's spin: Ti −0.002 and −0.003; Ir 0.173 and 0.162; O2 0.005 and 0.013; O1 0.022 and 0.005 μB.", "The remaining notes are on the crystal's structure and ground state.", "The crystal's relaxation began in space group P-1 with 10 atoms in the primitive cell, and ended within 0.03 Å of the higher symmetry of space group C2/m.", "The moments vanish in a run with spin–orbit coupling, so the magnetic order that is given may exist only without it."]}, "run_times": {"this_property": ["r²SCAN single point with force-theorem magnetic anisotropy, 2 runs (10 atoms, 7×7×7 k-mesh, spin-polarised): 69 s and 2.8 min (14×14×14 k-mesh for the non-self-consistent bands) on 16 vCPUs (AMD EPYC).", "pymatgen, Ewald sums of magnetic dipoles: 1 s on 4 vCPUs (AMD EPYC).", "Together these used 63 vCPU-minutes."]}}